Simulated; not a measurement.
{"formula": "Ag3WCl8", "space_group": "C222", "property": "orbital make-up of the electronic states", "method": {"name": "r²SCAN+U+rVV10 (U = 3 eV on W), with Löwdin's projections of the states", "program": "our DFT code", "known_error": "In our tests on eleven compounds of Cr to Ni, VASP's U, which acts on other orbitals than our DFT code's, gave the d states 1 to 9 points more of the valence edge, in one made the lowest empty state another band's, and moved the d states' centre up by up to 0.4 eV and the anion's p down by up to 0.6 in the five where those were compared, while another choice of orbitals often changes a share by 10 to 60% of itself."}, "notes": ["Our DFT code projects the states on free atoms' orbitals, made orthogonal by Löwdin's method, and our own script averages over energy, so counts and shares are approximate.", "A shell's centre is the mean energy of the middle 80% of its filled states, over all its element's atoms, and its marks are the means around their 10% and 90% points. Its count includes its share of the bonds, so a formally empty shell has one too.", "Energies are from the valence-band top, and states are counted down to −12 eV, or −17 for W 5d and Cl 3p. A shell may have gaps between its marks, so its centre is a mean and needn't be a level. Weight in a distant band can pull a mark far out, and the centre too.", "The U lowers the filled states of the shell that it acts on and raises the empty ones, so these figures depend on its size.", "The shares of the highest filled and the lowest empty state are means over any states that are degenerate with them. Those within 0.3 eV can differ, since a flatter band nearby can outweigh that state.", "The rest of the states lies in shells that aren't named, such as most elements' outer s, or in no orbital, as between the atoms. Most metals' empty p shells aren't projected on, so their neighbours' counts and shares take in part of that weight.", "These states are calculated without spin–orbit coupling, which would split W 5d.", "The remaining notes are on the crystal's structure and ground state.", "The magnetic orders were compared without spin–orbit coupling, which is strong on W, and can change which is lowest.", "r²SCAN+U+rVV10 can choose the wrong magnetic order, or give one to a crystal that really has none.", "A U can give moments to a compound with one d electron that really has none, as it does the metal SrVO₃, and VO₂, whose ions really pair."], "caution": "The crystal's structure or ground state is in some doubt; see the notes after the results.", "values": {"filled_shells": {"Ag 4d": {"electrons_per_atom": 9.9, "centre_eV": -2.46, "lower_mark_eV": -4.2, "upper_mark_eV": -1.0}, "W 5d": {"electrons_per_atom": 4.1, "centre_eV": null, "lower_mark_eV": null, "upper_mark_eV": -1.6}, "Cl 3p": {"electrons_per_atom": 5.4, "centre_eV": -3.32, "lower_mark_eV": -5.3, "upper_mark_eV": -1.2}}, "shares_within_0.3_eV_of_the_valence_band_top_percent": {"Cl 3p": 52, "Ag 4d": 37, "W 5d": 7, "the rest": 5}, "shares_within_0.3_eV_of_the_conduction_band_bottom_percent": {"W 5d": 62, "Cl 3p": 32, "Ag 4d": 2, "the rest": 4}, "shares_of_the_highest_filled_state_percent": {"Cl 3p": 52, "Ag 4d": 32, "W 5d": 11, "the rest": 5}, "shares_of_the_lowest_empty_state_percent": {"W 5d": 65, "Cl 3p": 28, "the rest": 6}, "other_spins_edge_below_the_valence_band_top_eV": 0.12, "other_spins_edge_above_the_conduction_band_bottom_eV": 0.66, "top_and_bottom_have_opposite_spins": false}, "structure": {"cell": {"a": 8.859, "b": 8.246, "c": 8.306}, "sites": [["Ag", "2a", 0, 0, 0], ["Ag", "4k", 0.25, 0.25, 0.8719], ["W", "2d", 0, 0, 0.5], ["Cl", "4g", 0, 0.3007, 0], ["Cl", "4h", 0, 0.2762, 0.5], ["Cl", "8l", 0.1936, 0.0115, 0.3007]], "relaxed_in": "r²SCAN+U+rVV10 (U = 3 eV on W)", "starting_structure": "a calculated one from the Alexandria database"}, "ground_state": {"method": "r²SCAN+U+rVV10", "program": "our DFT code", "energy_above_hull_meV_per_atom": 55, "magnetic_order": "ferromagnetic", "kind_of_order_is_decided_in_this_method": false}, "notes_on_the_results": {"notes": ["Part of W 5d lies far down, among the s bands, which pull its lower mark down to −10.8 eV, and can pull its centre too, which comes out at −4.80 eV, so neither is given as a value.", "The remaining notes are on the crystal's structure and ground state.", "The magnetic order is undecided, since the lowest states are too close to rank with confidence.", "The gap depends on the order: in r²SCAN+U+rVV10 and on the same k-points, another state, with opposed spins and no net moment, has a gap that is 0.11 eV wider.", "The electrons with a U may settle in several states, and this is the lowest that a search found in this cell.", "The gap in r²SCAN+U+rVV10 may be too narrow, but a U on Mo or W can also open a gap in a crystal that is really a metal."]}, "run_times": {"this_property": ["Our DFT code, r²SCAN+U+rVV10 single point with density of states (12 atoms, 100 k-points, 567-point k-mesh for the density of states, spin-polarised): 1.9 min on 16 vCPUs (Intel Xeon)."]}}